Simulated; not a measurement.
{"formula": "C8H10N2", "space_group": "P2_1/c", "property": "electric field gradients and quadrupole couplings", "method": {"name": "r²SCAN+rVV10", "program": "dft", "known_error": "In our tests on 74 crystals, 83 quadrupole couplings of various elements lay typically 10% from the measured ones, and within 25% four times in five, though small ones can be far off."}, "notes": ["The gradients are for atoms at rest. Vzz is the tensor's principal value of largest size. A coupling is the size of eQVzz/h, for the isotope's tabulated quadrupole moment Q (Stone, IAEA, INDC(NDS)-0833, 2021). A site's number counts its element's sites in the structure's order.", "Our tests had no ²H, and no ¹⁴N in a molecule. Where water or a CH₃, NH₃ or NH₄ group turns, a measured coupling is an average, and can be far smaller.", "The remaining notes are on the crystal's structure and ground state.", "In a crystal of molecules, the gap in r²SCAN+rVV10 was typically 35 to 45% narrower than by G₀W₀ in our tests."], "structure": {"cell": {"a": 6.477, "b": 6.722, "c": 8.714, "beta": 116.28}, "sites": [["C", "4e", 0.0514, 0.0495, 0.2292], ["C", "4e", 0.2876, 0.0722, 0.359], ["C", "4e", 0.3021, 0.0374, 0.5381], ["C", "4e", 0.4518, 0.5664, 0.8251], ["H", "4e", 0.1871, 0.1412, 0.5589], ["H", "4e", 0.243, 0.6136, 0.0442], ["H", "4e", 0.3351, 0.2275, 0.3524], ["H", "4e", 0.3979, 0.7203, 0.8267], ["H", "4e", 0.4399, 0.5364, 0.6982], ["N", "4e", 0.1379, 0.5314, 0.3717]], "relaxed_in": "r²SCAN+rVV10", "starting_structure": "a measured one from the Crystallography Open Database"}, "values": {"sites": {"C1": {"Vzz_1e21_V_per_m2": -4.1, "asymmetry": 0.03}, "C2": {"Vzz_1e21_V_per_m2": 1.95, "asymmetry": 0.27}, "C3": {"Vzz_1e21_V_per_m2": 1.11, "asymmetry": 0.67}, "C4": {"Vzz_1e21_V_per_m2": 1.22, "asymmetry": 0.79}, "H1": {"Vzz_1e21_V_per_m2": 2.75, "asymmetry": 0.04, "isotope": "2H", "quadrupole_coupling_size_MHz": 0.19, "highest_NQR_line_MHz": 0.144}, "H2": {"Vzz_1e21_V_per_m2": 2.68, "asymmetry": 0.03, "isotope": "2H", "quadrupole_coupling_size_MHz": 0.185, "highest_NQR_line_MHz": 0.14}, "H3": {"Vzz_1e21_V_per_m2": 2.6, "asymmetry": 0.04, "isotope": "2H", "quadrupole_coupling_size_MHz": 0.179, "highest_NQR_line_MHz": 0.136}, "H4": {"Vzz_1e21_V_per_m2": 2.65, "asymmetry": 0.03, "isotope": "2H", "quadrupole_coupling_size_MHz": 0.183, "highest_NQR_line_MHz": 0.139}, "H5": {"Vzz_1e21_V_per_m2": 2.68, "asymmetry": 0.03, "isotope": "2H", "quadrupole_coupling_size_MHz": 0.185, "highest_NQR_line_MHz": 0.14}, "N": {"Vzz_1e21_V_per_m2": -7.82, "asymmetry": 0.02, "Vzz_axis": "towards a neighbouring C", "isotope": "14N", "quadrupole_coupling_size_MHz": 3.86, "highest_NQR_line_MHz": 2.92}}}, "ground_state": {"method": "r²SCAN+rVV10", "program": "dft", "energy_above_hull_meV_per_atom": 176, "magnetic_order": "none"}, "notes_on_the_results": {"notes": ["Among the atoms of N, Vzz lies along 2 different directions.", "By Löwdin's projections, N's p orbital along the axis of Vzz holds 1.49 electrons, and the two across it 1.13 each on average. These counts move charge from anions to cations, so they compare only between sites with like neighbours, and to about 0.03 electron. In our tests such counts followed large changes of a gradient, but not always those of about 10%.", "The remaining notes are on the crystal's structure and ground state.", "Its volume ends 9% smaller than in the measured structure from which it began. The calculation leaves out thermal and zero-point expansion."]}, "run_times": {"this_property": ["r²SCAN+rVV10 single point with electric field gradients (40 atoms, 120 k-points): 9 s on 16 vCPUs (AMD EPYC).", "r²SCAN+rVV10 single point (40 atoms, 120 k-points): 12 s on 16 vCPUs (AMD EPYC).", "Together these used 5.6 vCPU-minutes."]}}